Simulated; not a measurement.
{"formula": "RhIrPt2", "space_group": "Pmm2", "property": "orbital make-up of the electronic states", "method": {"name": "r²SCAN, with Löwdin's projections of the states", "program": "our DFT code", "known_error": "In our tests on 61 crystals, our DFT code and VASP agreed within 0.05 eV on a centre and 1 point on a share nine times in ten, but another choice of orbitals often changes a share by 10 to 60% of itself, and typically moves a centre by 0.1 eV, or by 0.3 for an early metal's d and 0.7 for a metal's p."}, "notes": ["Our DFT code projects the states on free atoms' orbitals, made orthogonal by Löwdin's method, and our own script averages over energy, so counts and shares are approximate.", "A shell's centre is the mean energy of the middle 80% of its filled states, over all its element's atoms, and its marks are the means around their 10% and 90% points. Its count includes its share of the bonds, so a formally empty shell has one too.", "Energies are from the Fermi level, and states are counted down to −12 eV. A shell may have gaps between its marks, so its centre is a mean and needn't be a level. Weight in a distant band can pull a mark far out, and the centre too.", "Densities of states are of both spins, and are converged to about 5%, except beside narrow peaks and in dips. Those at the Fermi level are averaged over about 0.1 eV, so beside a steep edge they take in its tail.", "The rest of the states lies in shells that aren't named, such as most elements' outer s, or in no orbital, as between the atoms. Most metals' empty p shells aren't projected on, so their neighbours' counts and shares take in part of that weight.", "These states are calculated without spin–orbit coupling, which would split Ir 5d and Pt 5d."], "structure": {"cell": {"a": 2.748, "b": 3.865, "c": 5.505}, "sites": [["Rh", "1a", 0, 0, 0], ["Ir", "1d", 0.5, 0.5, 0.2345], ["Pt", "1a", 0, 0, 0.4858], ["Pt", "1d", 0.5, 0.5, 0.7454]], "relaxed_in": "r²SCAN", "starting_structure": "a calculated one from the Alexandria database"}, "values": {"filled_shells": {"Rh 4d": {"electrons_per_atom": 8.2, "centre_eV": -3.12, "lower_mark_eV": -6.0, "upper_mark_eV": -0.7}, "Ir 5d": {"electrons_per_atom": 7.8, "centre_eV": -3.6, "lower_mark_eV": -6.4, "upper_mark_eV": -0.7}, "Pt 5d": {"electrons_per_atom": 8.9, "centre_eV": -3.84, "lower_mark_eV": -6.5, "upper_mark_eV": -0.9}}, "states_at_the_fermi_level_per_eV_per_atom": 1.27, "mean_states_per_eV_per_atom_in_ranges_from_the_fermi_level": {"−1.5 to 0 eV": 1.1, "−0.3 to 0 eV": 1.16, "0 to 0.3 eV": 1.55, "0 to 1.5 eV": 0.84}, "shares_at_the_fermi_level_percent": {"Pt 5d": 40, "Rh 4d": 30, "Ir 5d": 27, "the rest": 4}, "states_at_the_fermi_level_per_eV_per_atom_of_its_element": {"Rh 4d": 1.51, "Ir 5d": 1.35, "Pt 5d": 1.01}}, "ground_state": {"method": "r²SCAN", "program": "our DFT code", "energy_above_hull_meV_per_atom": 36, "magnetic_order": "none"}, "notes_on_the_results": {"notes": ["Within 1.5 eV of the Fermi level the density of states, per eV and atom and averaged over about 0.1 eV, is highest (1.66) at +0.20 eV. Within 1.5 eV of the Fermi level it is lowest (0.27) at the upper end of that range."]}, "run_times": {"this_property": ["Our DFT code, r²SCAN single point with density of states (4 atoms, 819 k-points, 4,896-point k-mesh for the density of states): 1.8 min on 4 vCPUs (Intel Xeon)."]}}